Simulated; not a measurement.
{"property": "formation energy and charge levels of a defect in a 2D semiconductor or insulator", "host": "monolayer WSe₂ (2H)", "formula": "WSe2", "defect": "an adatom of Lu", "symbol": "Lu_ad", "series": ["Adatoms on monolayer WSe₂, with what is put in changing", "Monolayers with Lu as an adatom, with the host changing"], "method": "Plane-wave PAW DFT in our DFT code, on a free-standing monolayer that repeats only in its plane, with no symmetry and no vibrations. r²SCAN+rVV10 made 80 rough relaxations in a cell of 48 sites at one k-point, from different sites, remade bonds, random moves and net spins, and from the lowest neutral shapes among 120 relaxations in a learned potential. The search had no starts from the learned potential PET-MAD. In 3,051 other cases its starts gave a neutral form over 0.1 eV (4% of a typical gap) below the other first starts' in 1.0%, and such a form of another defect in 2.4%. That test covered only neutral states. r²SCAN+rVV10 relaxed the lowest few at each charge in the main cell of 108 sites at Γ, and HSE06, which has no dispersion here, relaxed the lowest few of those, and each charge's shape at the next. r²SCAN+rVV10 also tried HSE06's lowest. rev-vdW-DF2 relaxed only r²SCAN+rVV10's lowest, or failing that HSE06's. Each of these three functionals has its own lattice, which is held. Forces were brought under 0.025 eV/Å. The charges from −2 to +2 were tried. The screened hybrid is a single point on HSE06's structure. It is r²SCAN with a share of exact exchange that follows the sheet's calculated screening, from 6% at short range to 100% at long range. Spin–orbit coupling is only in the values that name it, which are single points with any moment along the normal. Each listed charge's lowest state in the main cell was tested by our DFT code's search for lower electronic states. A charged cell is corrected to a lone defect by our own form of the dielectric-slab correction (after Komsa and others, Phys. Rev. X 4, 031044), with r²SCAN+rVV10's static polarisabilities and the far atoms' potentials.", "lab_check_and_known_error": "This kind missed its lab check for levels, sites and ionisation energies, and passed it for the type of doping. The levels were measured by tunnelling in Mo and W dichalcogenides on substrates, while these sheets are free, and are themselves uncertain by 0.1 to 0.35 eV. With spin–orbit shifts added, HSE06's one-electron levels missed 21 measured depths by 0.30 eV on average (14% of the gap, against a mark of 10%), mostly by being shallower, and ordered 87% of clearly different pairs rightly. Its charge transition levels missed 12 by 0.29 eV (15%), the screened hybrid's by 0.27 (14%), and both ordered only 55% rightly. HSE06 had the measured type of doping in 24 of 26 cases, and the site, shape or spin in 10 of 14, some of them measured on thicker crystals, and two hosts' ionisation energies missed by 3% on average. Before doubtful measurements were set aside those were 25 of 29, 10 of 15 and, for three hosts, 6%. No formation energy was checked against a measurement. In r²SCAN+rVV10, and mostly in Mo and W dichalcogenides, a cell about twice as large moved formation energies and levels by 0.02 eV on average (under 1% of the mean energy or gap), though a shallow carrier's can move by 0.2. In that functional VASP repeated 49 formation energies to 0.02 eV on average (0.7% of their mean size), and 99 levels to under 0.01 eV (0.3% of the gap). In 59 cases from across this kind, a search with three times the starts found an HSE06 state that was over 0.1 eV lower (4% of a typical gap) at 10 of 195 charges, by up to 0.85 eV, though at none in a Mo or W dichalcogenide.", "definitions": "A defect counts as named while its guests stay near their sites and no other atom leaves its own by most of a bond. Other defects of the same atoms, such as swaps, weren't searched in full. Charge transition levels are thermodynamic, between the lowest shapes and spins found at each charge, and include the weakly screened energy of charging a sheet in vacuum. Of the band gaps, only the screened hybrid's and G₀W₀'s have that energy too, so a level just beyond another method's edge (a negative depth) can be inside a free sheet's gap. The screened hybrid's depths can be a few tenths of an eV too large, as its gap is mostly wider than G₀W₀'s and lacks spin–orbit coupling. A substrate or a dielectric would narrow the gap, and make donors and acceptors shallower. A carrier spreads over the cell if its mean weight on the outer half of the atoms is over 60% of that on all. A charge that is only such a carrier isn't counted, and a method that doesn't hold a charge has no value for its levels. A defect that is positive at mid-gap acts as a donor, and one that is negative as an acceptor, while a neutral one may still be a deep trap. There two charges are given where a level lies within 0.1 eV, and a neutral defect's spread carrier counts as given up. The screening length is 2π times the in-plane polarisability. One-electron levels are Kohn–Sham eigenvalues above that method's valence band, aligned by the far atoms with no charge correction. They're among the ten bands on either side of the last filled one, less those that spread over the cell. Without spin or spin–orbit coupling each holds two electrons. HSE06's solid reservoirs have r²SCAN+rVV10's cells, which are scaled to its own minimum unless they hold layers, chains or molecules. In a limit that is rich in one of the host's elements, the monolayer sets the other's, and no further compound is considered. A method in which the monolayer is unstable against its elements has no such limits. Heights count from the bent sheet, and nearest atoms are in Å from the defect's middle, with z along the normal. Moments are Hirshfeld's. A small v is a vacancy.", "notes": ["In r²SCAN+rVV10 the level to the charge -2 lies well inside the conduction band, and isn't listed.", "In the screened hybrid the charge -1 is stable over less than 0.15 eV, which is within the method's error."], "host_values": {"lattice_constants_Å": {"HSE06": [3.287], "r²SCAN+rVV10": [3.299], "rev-vdW-DF2": [3.304]}, "bonds_in_HSE06_Å": {"W–Se": [2.52]}, "band_gap_eV": {"HSE06": 2.08, "screened hybrid": 2.58, "r²SCAN+rVV10": 1.7, "rev-vdW-DF2": 1.6, "r²SCAN+rVV10 with spin–orbit coupling": 1.41, "G₀W₀ from r²SCAN, on HSE06's structure": 2.35}, "valence_band_from_the_vacuum_eV": {"HSE06": -5.47, "screened hybrid": -5.77, "r²SCAN+rVV10": -5.34, "rev-vdW-DF2": -5.31, "r²SCAN+rVV10 with spin–orbit coupling": -5.09}, "static_screening_length_in_r²SCAN+rVV10_Å": 44.1, "formation_energy_eV_per_formula_unit": {"HSE06": -1.94, "r²SCAN+rVV10": -1.62, "rev-vdW-DF2": -1.48}}, "formation_energy_when_neutral_eV": {"from hcp Lu": {"HSE06": 2.89, "r²SCAN+rVV10": 2.96, "rev-vdW-DF2": 2.61}}, "energy_released_as_the_free_neutral_atom_joins_the_sheet_eV": {"HSE06": 1.1, "r²SCAN+rVV10": 1.6, "rev-vdW-DF2": 1.58}, "charge_with_the_Fermi_level_at_mid_gap": {"HSE06": "+1", "screened hybrid": "+1", "r²SCAN+rVV10": "+1", "rev-vdW-DF2": "+1"}, "charges_stable_within_the_gap": {"HSE06": [1, 0], "screened hybrid": [2, 1, 0, -1]}, "charge_transition_levels": [{"transition": "(+2/+1)", "from_the_vacuum_eV": {"HSE06": -5.68, "screened hybrid": -5.52, "r²SCAN+rVV10": -5.55, "rev-vdW-DF2": -5.86, "r²SCAN+rVV10 with spin–orbit coupling": -5.5}, "above_the_valence_band_eV": {"HSE06": -0.21, "screened hybrid": 0.25, "r²SCAN+rVV10": -0.21, "rev-vdW-DF2": -0.55, "r²SCAN+rVV10 with spin–orbit coupling": -0.41}, "below_the_conduction_band_eV": {"HSE06": 2.28, "screened hybrid": 2.33, "r²SCAN+rVV10": 1.91, "rev-vdW-DF2": 2.14, "r²SCAN+rVV10 with spin–orbit coupling": 1.83}}, {"transition": "(+1/0)", "from_the_vacuum_eV": {"HSE06": -4.04, "screened hybrid": -4.2, "r²SCAN+rVV10": -4.25, "rev-vdW-DF2": -4.36, "r²SCAN+rVV10 with spin–orbit coupling": -4.29}, "above_the_valence_band_eV": {"HSE06": 1.43, "screened hybrid": 1.57, "r²SCAN+rVV10": 1.09, "rev-vdW-DF2": 0.96, "r²SCAN+rVV10 with spin–orbit coupling": 0.8}, "below_the_conduction_band_eV": {"HSE06": 0.65, "screened hybrid": 1.01, "r²SCAN+rVV10": 0.61, "rev-vdW-DF2": 0.64, "r²SCAN+rVV10 with spin–orbit coupling": 0.61}}, {"transition": "(0/-1)", "from_the_vacuum_eV": {"HSE06": -3.26, "screened hybrid": -3.3, "r²SCAN+rVV10": -3.36, "rev-vdW-DF2": -3.52, "r²SCAN+rVV10 with spin–orbit coupling": -3.38}, "above_the_valence_band_eV": {"HSE06": 2.22, "screened hybrid": 2.47, "r²SCAN+rVV10": 1.98, "rev-vdW-DF2": 1.79, "r²SCAN+rVV10 with spin–orbit coupling": 1.71}, "below_the_conduction_band_eV": {"HSE06": -0.14, "screened hybrid": 0.11, "r²SCAN+rVV10": -0.28, "rev-vdW-DF2": -0.19, "r²SCAN+rVV10 with spin–orbit coupling": -0.3}}], "agreement_of_the_methods": "HSE06, r²SCAN+rVV10 and rev-vdW-DF2 agree on the sign of the formation energy from the elements, and span 0.35 eV, or 12% of the largest. HSE06, screened hybrid, r²SCAN+rVV10 and rev-vdW-DF2 agree on its charge at mid-gap. From the vacuum, the 4 functionals' (+2/+1) levels span 0.34 eV, or 16% of HSE06's gap. From the vacuum, the 4 functionals' (+1/0) levels span 0.32 eV, or 15% of HSE06's gap. From the vacuum, the 4 functionals' (0/-1) levels span 0.26 eV, or 13% of HSE06's gap.", "states": [{"charge": 2, "method": "HSE06", "net_spin_μB": 1, "structure": "One Lu lies 1.92 Å beyond the sheet's outer plane of atoms, in line with a site of W along the normal, with 3 Se at 2.75 Å and 1 W at 3.52 Å.", "largest_moments_μB": ["Lu 0.68"], "Bader_charges_e": ["Lu +1.49"], "one_electron_levels_in_the_gap_eV": {"HSE06": ["0.25: up, filled, 60% on Lu, 22% on Se, 18% on W", "1.41 (×2): up, empty, 49% on Lu, 27% on Se, 24% on W", "1.77 (×2): up, empty, 36% on Lu, 34% on W, 30% on Se", "1.87: up, empty, 64% on W, 19% on Se, 16% on Lu", "1.20: down, empty, 45% on Lu, 29% on Se, 26% on W", "1.60 (×2): down, empty, 40% on Lu, 31% on Se, 30% on W", "1.94 (×2): down, empty, 45% on W, 38% on Se, 16% on Lu"], "r²SCAN+rVV10 with spin–orbit coupling": ["0.06: filled", "0.70: empty", "0.79 (×2): empty", "0.93: empty", "0.98: empty", "1.08 (×2): empty", "1.20: empty", "1.24: empty", "1.31 (×2): empty"]}, "charge_correction_eV": 3.43, "nearest_atoms": ["Lu 0.00 0.00 3.64", "Se -1.72 -0.99 1.74", "Se 1.72 -0.99 1.74", "Se 0.00 1.99 1.74", "W 0.00 0.01 0.12"]}, {"charge": 1, "method": "HSE06", "net_spin_μB": 0, "structure": "One Lu lies 2.23 Å beyond the sheet's outer plane of atoms, in line with a site of W along the normal, with 3 Se at 2.96 Å and 1 W at 3.83 Å.", "Bader_charges_e": ["Lu +1.04"], "one_electron_levels_in_the_gap_eV": {"HSE06": ["0.59: filled, 62% on Lu, 22% on Se, 17% on W", "1.96 (×2): empty, 38% on W, 37% on Se, 25% on Lu"], "r²SCAN+rVV10 with spin–orbit coupling": ["0.50 (×2): filled", "1.20 (×4): empty", "1.40 (×2): empty"]}, "charge_correction_eV": 0.87, "nearest_atoms": ["Lu 0.00 0.00 3.94", "Se 1.70 -0.98 1.73", "Se -1.70 -0.98 1.73", "Se 0.00 1.96 1.73", "W 0.00 0.00 0.11"], "next_states_found": [{"higher_by_eV": {"HSE06": 0.23}, "net_spin_μB": 0, "structure": "One Lu lies 2.36 Å beyond the sheet's outer plane of atoms, in a hollow, with 3 Se at 3.04 Å."}, {"higher_by_eV": {"HSE06": 0.41}, "net_spin_μB": 2, "structure": "One Lu lies 1.96 Å beyond the sheet's outer plane of atoms, in line with a site of W along the normal, with 3 Se at 2.70 and 2.79 (×2) Å and 1 W at 3.58 Å."}]}, {"charge": 0, "method": "HSE06", "net_spin_μB": 1, "structure": "One Lu lies 2.17 Å beyond the sheet's outer plane of atoms, in line with a site of W along the normal, with 3 Se at 2.78 and 2.95 (×2) Å and 1 W at 3.77 Å.", "largest_moments_μB": ["Lu 0.23", "W 0.21", "W 0.21", "Se 0.09", "W -0.07"], "Bader_charges_e": ["Lu +0.89"], "one_electron_levels_in_the_gap_eV": {"HSE06": ["0.92: up, filled, 59% on Lu, 23% on Se, 18% on W", "1.61: up, filled, 40% on W, 37% on Se, 23% on Lu", "0.99: down, filled, 62% on Lu, 21% on Se, 17% on W"], "r²SCAN+rVV10 with spin–orbit coupling": ["0.76 (×2): filled", "1.14: filled"]}, "nearest_atoms": ["Lu 0.00 0.00 3.87", "Se 0.00 1.80 1.76", "Se 1.69 -1.11 1.73", "Se -1.70 -1.11 1.73", "W 0.00 -0.14 0.10"], "next_states_found": [{"higher_by_eV": {"HSE06": 0.34}, "net_spin_μB": 3, "structure": "One Lu lies 1.90 Å beyond the sheet's outer plane of atoms, in line with a site of W along the normal, with 3 Se at 2.70 Å and 1 W at 3.51 Å."}]}, {"charge": -1, "method": "HSE06", "net_spin_μB": 0, "structure": "One Lu lies 2.10 Å beyond the sheet's outer plane of atoms, in line with a site of W along the normal, with 3 Se at 2.80 (×2) and 2.98 Å and 1 W at 3.70 Å. Of the host's atoms, these have drawn together: W–W from 3.29 to 2.86 Å.", "Bader_charges_e": ["Lu +0.86"], "one_electron_levels_in_the_gap_eV": {"HSE06": ["0.12: filled, 68% on W, 31% on Se", "0.90: filled, 62% on Lu, 21% on Se, 17% on W", "1.41: filled, 52% on W, 39% on Se, 9% on Lu"], "r²SCAN+rVV10 with spin–orbit coupling": ["0.73 (×2): filled", "1.06 (×2): filled"]}, "charge_correction_eV": 0.78, "nearest_atoms": ["Lu 0.00 0.00 3.80", "Se 1.71 -0.79 1.74", "Se -1.71 -0.79 1.74", "Se 0.00 2.14 1.73", "W 0.00 0.19 0.11"], "next_states_found": [{"higher_by_eV": {"HSE06": 0.1}, "net_spin_μB": 2, "structure": "One Lu lies 2.08 Å beyond the sheet's outer plane of atoms, in line with a site of W along the normal, with 3 Se at 2.81 (×2) and 2.91 Å and 1 W at 3.68 Å."}, {"higher_by_eV": {"HSE06": 0.17}, "net_spin_μB": 0, "structure": "One Lu lies 2.14 Å beyond the sheet's outer plane of atoms, in line with a site of W along the normal, with 3 Se at 2.85, 2.88 and 2.90 Å and 1 W at 3.77 Å. Of the host's atoms, these have drawn together: W–W from 3.29 to 2.91 Å."}]}], "run_times": ["r²SCAN+rVV10 single point in our DFT code (48 atoms): 18 s on 4 vCPUs (AMD EPYC).", "r²SCAN+rVV10 rough relaxations of the search, up to eight in turn, in our DFT code, 18 runs (49 atoms): 50 to 17,123 s each on 4 vCPUs (AMD EPYC 9755).", "relaxations with a learned potential, and not DFT (49 atoms): 4 s on one shared H100.", "r²SCAN+rVV10 single point in our DFT code, 6 runs (108 to 109 atoms): 36 to 340 s each on 16 vCPUs (AMD EPYC, AMD EPYC 9755, Intel Xeon 6975P-C).", "r²SCAN+rVV10 relaxation in our DFT code, 18 runs (109 atoms): 96 to 1,051 s each on 16 vCPUs (AMD EPYC 9755, Intel Xeon 6975P-C).", "HSE06 single point in our DFT code (108 atoms): 14 s on one H200.", "HSE06 relaxation in our DFT code, 17 runs (109 atoms): 14 to 103 s each on one H100.", "HSE06 search for a lower electronic state in our DFT code, 5 runs (109 atoms): 46 to 73 s each on one H100.", "r²SCAN+rVV10 search for a lower electronic state in our DFT code, 5 runs (109 atoms): 581 to 5,948 s each on 16 vCPUs (AMD EPYC 9755, Intel Xeon 6975P-C).", "screened hybrid single point in our DFT code (108 atoms): 24 s on one H100.", "screened hybrid single point with a search for a lower electronic state in our DFT code, 4 runs (109 atoms): 48 to 148 s each on one H100.", "rev-vdW-DF2 single point in our DFT code (108 atoms): 27 s on 16 vCPUs (AMD EPYC).", "rev-vdW-DF2 relaxation with a search for a lower electronic state in our DFT code, 4 runs (109 atoms): 121 to 491 s each on 16 vCPUs (AMD EPYC 9755).", "r²SCAN+rVV10 spin–orbit single point in our DFT code (108 atoms): 14 s on one H100.", "r²SCAN+rVV10 spin–orbit single point with a search for a lower electronic state in our DFT code, 4 runs (109 atoms): 20 to 70 s each on one H100."]}